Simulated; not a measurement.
{"formula": "KInW2O8", "space_group": "P-3m1", "property": "relaxed structure and formation energy", "method": {"name": "r²SCAN", "program": "dft", "known_error": "On oxides and halides in our tests, it missed measured formation enthalpies by 0.07 eV per atom and volumes by 1% on average. Its competing phases and elements may have used one too. Put on one zero, their energies agreed within 0.13 meV per atom in nine of ten, but about one magnetic run in fifty ended in another state."}, "notes": ["The values with spin–orbit coupling rest on a further run, with no atom moved. All the others leave it out.", "The hull is built from a list of measured and predicted phases of these elements, in the same method. Most of those were relaxed by a learned potential and then loosely by DFT, which in a few left the potential's cell as it was.", "In our tests the cohesive energies of 22 transition metals missed by 0.4 eV per atom on average, and a compound carries its elements' errors in proportion.", "A label such as O1 counts that element's sites, in the structure's order.", "The formation energy is relative to bcc K, tetragonal In, bcc W and O₂ molecules.", "A real form can lie above another if it is made at high pressure or temperature. DFT can also misrank two forms, as r²SCAN puts rutile above anatase, and hcp Co above bcc.", "In a wide-gap oxide of Ti, V, Nb, Ta, Mo or W, the gap in r²SCAN is typically 0 to 15% below the measured edge of absorption, by our tests."], "structure": {"cell": {"a": 5.853, "c": 7.198}, "sites": [["K", "1a", 0, 0, 0], ["In", "1b", 0, 0, 0.5], ["W", "2d", "1/3", "2/3", 0.2409], ["O", "2d", "1/3", "2/3", 0.9996], ["O", "6i", 0.1659, 0.8341, 0.3187]], "relaxed_in": "r²SCAN", "before_relaxation": {"source": "a measured one from the Crystallography Open Database", "space_group": "P-3c1", "cell": {"a": 5.79, "c": 14.515}, "sites": [["K", "2a", 0, 0, 0.25], ["In", "2b", 0, 0, 0], ["W", "4d", "1/3", "2/3", 0.1239], ["O", "4d", "1/3", "2/3", 0.248], ["O", "12g", 0.084, 0.328, 0.0843]]}}, "values": {"formation_energy_eV_per_atom": -2.243, "energy_above_hull_meV_per_atom": 34, "cohesive_energy_eV_per_atom": 5.74, "band_gap_eV": 5.2, "gap_is_direct": false, "least_direct_gap_eV": 5.24, "density_g_per_cm3": 5.05, "volume_Å3_per_atom": 17.8, "magnetic_order": "none", "formation_energy_with_spin_orbit_eV_per_atom": -2.234, "band_gap_with_spin_orbit_eV": 5.16, "least_direct_gap_with_spin_orbit_eV": 5.2, "dimensions_of_bonding": 3, "is_polar": false, "nearest_neighbours_Å": {"W–O": 1.74, "In–O": 2.13, "K–O": 2.84}, "neighbours": {"K": "12 O (6 at 2.84 and 6 at 3.38 Å)", "In": "6 O at 2.13 Å [InO₆ octahedron, angles 86 to 94°]", "W": "4 O (1 at 1.74 and 3 at 1.79 Å) [WO₄ tetrahedron]", "O1": "1 W at 1.74 Å and 3 K at 3.38 Å", "O2": "1 W at 1.79 Å, 1 In at 2.13 Å (W–O–In 160°) and 1 K at 2.84 Å"}, "shortest_distances_of_other_pairs_Å": {"K–In": 3.6, "K–W": 3.8, "In–W": 3.86}, "lowest_mixture_of_other_formulas": [{"formula": "K2W4O13", "space_group": "P1", "share_of_atoms": 0.792, "formation_energy_eV_per_atom": -2.369, "structure_is_from": "the Materials Project"}, {"formula": "In2O3", "space_group": "Ia-3", "share_of_atoms": 0.208, "formation_energy_eV_per_atom": -1.851, "structure_is_from": "the Materials Project"}], "energy_above_that_mixture_meV_per_atom": 18}, "measured": ["The calculation began from the structure of COD 1524299 (Kristallografiya 17, 1135, 1972).", "Measured on KInW2O8 (P-3c1): volume 17.56 Å³/atom (diffraction)."], "notes_on_the_results": {"notes": ["DFT reaches this structure both by itself and after a learned potential has taken the relaxation's first steps. No distortion of lower symmetry was looked for, except any that an order of spins or orbitals brings, so the crystal may be unstable against one.", "The crystal's relaxation began in space group P-3c1 with 24 atoms in the primitive cell, and ended within 0.03 Å of the higher symmetry of space group P-3m1.", "Through its 6 O, In shares corners with 6 W. Through its 4 O, W shares corners with 3 In. That count leaves out K.", "The crystal lies 34 meV per atom above another structure of this formula, one built by analogy in space group C2/c. That structure has a formation energy of −2.277 eV per atom and 12.7 Å³ per atom, and is listed with 24 atoms in its primitive cell. On its own mesh of k-points, that structure's gap is 3.7 eV in r²SCAN.", "No moments survive from a start with parallel spins.", "The band gap is indirect, from M to a point near k = (0.39, 0, 0.39). The least direct gap lies at M. Here k is in the reciprocal axes of the conventional cell."]}, "run_times": {"relaxation_and_ground_state": ["r²SCAN single point, 5 runs: from 8 s (12 atoms, 36 k-points) to 20 s (24 atoms, 36 k-points, spin-polarised) on 4 vCPUs (AMD EPYC), summing to 73 s.", "r²SCAN relaxation, 3 runs (24 atoms): from 10 s (144 k-points, 2 steps) to 13 s (36 k-points, 9 steps) on 16 vCPUs (AMD EPYC), summing to 36 s.", "r²SCAN relaxation (12 atoms, 4×4×4 k-mesh, 2 steps): 10 s on 4 vCPUs (AMD EPYC).", "r²SCAN single point with band energies, 2 runs (12 atoms, 4×4×4 k-mesh): 11 s (bands at 18 k-points) and 15 s (bands at 40 k-points) on 4 vCPUs (AMD EPYC).", "r²SCAN+SOC single point with band energies (12 atoms, 36 k-points, bands at 10 k-points): 6 s on 16 vCPUs (AMD EPYC).", "Together these used 18 vCPU-minutes."]}}